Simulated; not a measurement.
{"formula": "Ca2CoF7", "space_group": "Pnma", "property": "relaxed structure and formation energy", "method": {"name": "r²SCAN+U (U = 2.3 eV on Co)", "program": "dft", "known_error": "On oxides and halides with a U in our tests, it missed measured formation enthalpies by 0.03 eV per atom and volumes by 1% on average. Its competing phases and elements may have used any of our builds. Put on one zero, their energies agreed within 0.13 meV per atom in nine of ten, but about one magnetic run in fifty ended in another state."}, "notes": ["A learned potential took the relaxation's first steps, and DFT finished it. No distortion of lower symmetry was looked for, except any that an order of spins or orbitals brings, so the crystal may be unstable against one.", "The hull is built from a list of measured and predicted phases of these elements, in the same method. Most of those were relaxed by a learned potential and then loosely by DFT, which in a few left the potential's cell as it was.", "The energies of the metals with a U, and of O₂, F₂ and Cl₂, each have a shift that is fitted to measured formation enthalpies.", "In our tests on fluorides of Cr and Co, the method favoured the metal's higher valence by about 0.2 eV per metal atom, which bears on the energy above the hull.", "A label such as Ca1 counts that element's sites, in the structure's order.", "The formation energy is relative to fcc Ca, Co's fitted energy and F₂'s fitted energy.", "Our list of phases has no other structure of this formula, so none was compared.", "In our tests on five chlorides and bromides, the gap in r²SCAN with a U was up to 1.5 eV too narrow. We have tested no fluoride, whose gap may be several eV too narrow.", "r²SCAN+U can choose the wrong magnetic order, or give one to a crystal that really has none."], "caution": "Some of these results are doubtful; see the notes after them.", "values": {"formation_energy_eV_per_atom": -3.4, "energy_above_hull_meV_per_atom": 16, "band_gap_eV": 2.77, "gap_is_direct": true, "least_direct_gap_eV": 2.77, "density_g_per_cm3": 3.37, "volume_Å3_per_atom": 13.42, "magnetic_order": "antiferromagnetic", "kind_of_order_is_decided_in_this_method": true, "net_moment_μB_per_formula_unit": 0.0, "dimensions_of_bonding": 3, "is_polar": false, "nearest_neighbours_Å": {"Co–F": 1.84, "Ca–F": 2.27}, "neighbours": {"Ca1": "7 F (1 at 2.27, 3 at 2.29 and 3 at 2.35 Å) [CaF₇ pentagonal bipyramid]", "Ca2": "8 F (7 at 2.27 to 2.41 and 1 at 3.09 Å) [distorted CaF₈ triangular dodecahedron; 2 more F at 3.69 Å]", "Co": "6 F at 1.84 to 1.95 Å [CoF₆ octahedron, angles 83 to 96°]", "F1, F4 and F5": "1 Co at 1.88 to 1.95 Å and 2 Ca at 2.29 to 2.41 Å", "F2": "1 Co at 1.84 Å and 2 Ca at 2.27 and 3.09 Å", "F3": "3 Ca (1 at 2.27, 1 at 2.29 and 1 at 2.32 Å)"}, "shortest_distances_of_other_pairs_Å": {"Ca–Co": 3.3, "Ca–Ca": 3.71}, "lowest_mixture_of_other_formulas": [{"formula": "CaCoF5", "space_group": "C2/c", "share_of_atoms": 0.7, "formation_energy_eV_per_atom": -3.055, "structure_is_from": "OQMD"}, {"formula": "CaF2", "space_group": "Fm-3m", "share_of_atoms": 0.3, "formation_energy_eV_per_atom": -4.259, "structure_is_from": "the Materials Project"}], "energy_above_that_mixture_meV_per_atom": 16}, "structure": {"cell": {"a": 7.802, "b": 7.07, "c": 9.732}, "sites": [["Ca", "4c", 0.1228, 0.25, 0.2452], ["Ca", "4c", 0.3127, 0.25, 0.8958], ["Co", "4c", 0.3218, 0.25, 0.5569], ["F", "4c", 0.0462, 0.25, 0.0121], ["F", "4c", 0.1028, 0.25, 0.6263], ["F", "4c", 0.3779, 0.25, 0.1281], ["F", "8d", 0.1152, 0.5667, 0.1953], ["F", "8d", 0.2522, 0.0667, 0.4184]], "relaxed_in": "r²SCAN+U (U = 2.3 eV on Co)", "before_relaxation": {"source": "a guess, made by putting other elements into another crystal's structure, and relaxing or resizing it with learned potentials", "space_group": "Pnma", "cell": {"a": 7.743, "b": 7.061, "c": 9.549}, "sites": [["Ca", "4c", 0.1143, 0.25, 0.2415], ["Ca", "4c", 0.3008, 0.25, 0.8939], ["Co", "4c", 0.3103, 0.25, 0.5558], ["F", "4c", 0.0362, 0.25, 0.0111], ["F", "4c", 0.0925, 0.25, 0.6304], ["F", "4c", 0.3726, 0.25, 0.1282], ["F", "8d", 0.1308, 0.5705, 0.1876], ["F", "8d", 0.2484, 0.0726, 0.4216]]}}, "notes_on_the_results": {"notes": ["Through its 7 F, Ca1 shares edges with 3 Ca and 1 Co, and corners with 3 Ca and 3 Co. Through its 8 F, Ca2 shares a face with 1 Co, edges with 3 Ca, and corners with 3 Ca and 4 Co. Through its 6 F, Co shares a face with 1 Ca, an edge with 1 Ca, and corners with 7 Ca.", "The relaxed crystal is itself among the listed phases, one built by analogy with a form of Ca₂AlF₇.", "Occupations of the d shells' natural orbitals, out of 1 for each spin, with U = 2.3 eV on Co: Co, majority 1.00 × 3, 0.99 × 2 and minority 1.00, 0.30, 0.19, 0.11 × 2.", "The electrons with a U may settle in several states, and this is the lowest that a search found in this cell.", "The band gap is direct, at the zone-boundary point k = (0, 0.5, 0.5). The conduction bands are as low at the zone-boundary point k = (0, 0.5, 0), to within 0.01 eV. Here k is in the reciprocal axes of the conventional cell."]}, "run_times": {"relaxation_and_ground_state": ["The learned potential PET-OMat, first guess at the structure, which DFT may not use (40 atoms): 9 s on 4 vCPUs (AMD EPYC).", "r²SCAN+U single point, 19 runs (spin-polarised): from 16 s (40 atoms, 12 k-points, light settings) to 58 s (40 atoms, 36 k-points, light settings) on 16 vCPUs, summing to 11 min.", "r²SCAN+U single point (40 atoms, 18 k-points, light settings): 22 s on 4 vCPUs (AMD EPYC).", "r²SCAN+U search for the lowest filling of the orbitals, 3 runs (40 atoms, 4 k-points, spin-polarised, light settings): 61 s to 18 min each on 4 vCPUs (AMD EPYC), summing to 31 min.", "r²SCAN+U relaxation, 7 runs (40 atoms): from 34 s (72 k-points, 5 steps) to 2.3 min (72 k-points, spin-polarised, 2 steps) on 16 vCPUs (AMD EPYC), summing to 8.7 min.", "r²SCAN+U single point with band energies, 2 runs (40 atoms, 72 k-points, spin-polarised): 2.1 min (bands at 51 k-points) and 2.2 min (bands at 54 k-points) on 16 vCPUs (AMD EPYC).", "Together these used 8.4 vCPU-hours."]}}